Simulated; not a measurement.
{"formula": "K(HF)(H2PO4)", "space_group": "P2_1/c", "property": "Bader charges", "method": {"name": "r²SCAN, with Bader's analysis of the density", "program": "our DFT code", "known_error": "In our tests on over 100 crystals, our DFT code's and VASP's mean charges of an element differed by 0.01 e in the median, and by about 0.3 e at most, in perchlorates, where our DFT code's match a calculation with all the electrons."}, "notes": ["Sites are numbered by element in the order of the structure's list, and are given only where an element's atoms differ by 0.05 e or more.", "A Bader charge is not an oxidation state: in a salt it's usually smaller, and in an alloy it also counts how the atoms share the space.", "Our own script averages the atoms' charges, and gives any maximum of the density on a bond between two like atoms of a non-metal or metalloid to those atoms.", "The remaining notes are on the crystal's structure and ground state.", "The gap in r²SCAN is typically 20 to 30% too narrow, by our tests."], "values": {"mean_charges_e": {"K": 0.91, "H": 0.68, "P": 3.87, "O": -1.51, "F": -0.8}, "charges_of_unlike_sites_e": {"H1": 0.72, "H2": 0.66, "H3": 0.67, "O1": -1.54, "O2": -1.47, "O3": -1.48, "O4": -1.54}, "mean_basin_volumes_Å3": {"K": 19.9, "H": 1.2, "P": 2.8, "O": 17.0, "F": 18.1}}, "structure": {"cell": {"a": 6.418, "b": 7.573, "c": 9.455, "beta": 101.02}, "sites": [["K", "4e", 0.1519, 0.2263, 0.0474], ["H", "4e", 0.1066, 0.5218, 0.2365], ["H", "4e", 0.3721, 0.6724, 0.4647], ["H", "4e", 0.398, -0.0154, 0.3394], ["P", "4e", 0.3844, 0.7056, 0.1709], ["O", "4e", 0.2009, 0.578, 0.1294], ["O", "4e", 0.3601, 0.6326, 0.564], ["O", "4e", 0.4012, 0.1173, 0.3507], ["O", "4e", 0.4085, 0.7207, 0.8218], ["F", "4e", 0.0351, 0.0286, 0.8164]], "relaxed_in": "r²SCAN", "starting_structure": "a measured one from the Crystallography Open Database"}, "ground_state": {"method": "r²SCAN", "program": "our DFT code", "energy_above_hull_meV_per_atom": 0, "magnetic_order": "none"}, "run_times": {"this_property": ["Our DFT code, r²SCAN single point with Bader charges (40 atoms, 90 k-points): 30 s on 16 vCPUs (AMD EPYC)."]}}